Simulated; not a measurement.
{"formula": "GeSb4Te6S", "space_group": "P-3m1", "property": "dielectric response", "method": {"name": "r²SCAN perturbation theory for the field, and r²SCAN+rVV10 finite displacements for the vibrations, at 0 K", "program": "dft", "known_error": "In our tests against measurements, in r²SCAN, electronic permittivities of main-group and closed-shell compounds were typically 4% too high (65 crystals), and static ones over 40 were from 6 to 130% too high, the largest worst (8, mostly measured at room temperature)."}, "notes": ["The indices and the reflectance, at normal incidence, hold well below the gap and above the vibrations, and the polarisability is by Clausius and Mossotti's relation. A single permittivity is a mean over directions, and the single index and the reflectance follow from the mean electronic permittivity. The principal indices are listed lowest first, and the birefringence is their spread.", "Tensors have x along a and y in the plane of a and b, and a Born tensor is that of the atom at its site's listed position, with a row for each direction of the field. An element's sites are numbered in the structure's order.", "The listed frequencies are harmonic, at Γ and transverse, with each degenerate set given once. Stability away from Γ wasn't calculated.", "The remaining notes are on the crystal's structure and ground state.", "Without spin–orbit coupling, a narrow gap in r²SCAN+rVV10 of a compound of Sb, Te, Hg or Tl can be too wide as well as too narrow.", "With spin–orbit coupling a gap in r²SCAN+rVV10 is usually too narrow, so it needn't be nearer the real one than the gap without."], "caution": "Some of these results are doubtful; see the notes after them.", "structure": {"cell": {"a": 4.217, "c": 23.745}, "sites": [["Ge", "1a", 0, 0, 0], ["Sb", "2d", "1/3", "2/3", 0.1566], ["Sb", "2d", "1/3", "2/3", 0.4313], ["Te", "2c", 0, 0, 0.229], ["Te", "2d", "1/3", "2/3", 0.6412], ["Te", "2d", "1/3", "2/3", 0.9288], ["S", "1b", 0, 0, 0.5]], "relaxed_in": "r²SCAN+rVV10", "starting_structure": "a calculated one, made by putting other elements into a structure from the Materials Project or the Crystallography Open Database and relaxing it with the learned potential PET-OMat"}, "values": {"static_permittivity": 339, "electronic_permittivity": 35.0, "ionic_permittivity": 304, "refractive_index": 5.91, "principal_refractive_indices": [4.752, 6.416, 6.416], "birefringence": 1.665, "reflectance_below_the_gap": 0.505, "electronic_polarisability_Å3_per_formula_unit": 80.2, "static_permittivity_tensor": [[494, 0, 0], [0, 494, 0], [0, 0, 29.7]], "electronic_permittivity_tensor": [[41.2, 0, 0], [0, 41.2, 0], [0, 0, 22.6]], "born_charges_e": [{"site": "Ge", "mean": 6.72, "tensor": [[8.37, 0, 0], [0, 8.37, 0], [0, 0, 3.41]]}, {"site": "Sb1", "mean": 7.24, "tensor": [[9.31, 0, 0], [0, 9.31, 0], [0, 0, 3.1]]}, {"site": "Sb2", "mean": 6.22, "tensor": [[7.69, 0, 0], [0, 7.69, 0], [0, 0, 3.28]]}, {"site": "Te1", "mean": -4.55, "tensor": [[-6.2, 0, 0], [0, -6.2, 0], [0, 0, -1.24]]}, {"site": "Te2", "mean": -2.93, "tensor": [[-3.91, 0, 0], [0, -3.91, 0], [0, 0, -0.97]]}, {"site": "Te3", "mean": -6.03, "tensor": [[-7.25, 0, 0], [0, -7.25, 0], [0, 0, -3.59]]}, {"site": "S", "mean": -6.61, "tensor": [[-7.62, 0, 0], [0, -7.62, 0], [0, 0, -4.57]]}], "infrared_active_frequencies_cm-1": [14, 25, 43, 68, 81, 90, 119, 147, 163, 166, 174, 218], "permittivity_that_each_adds": [21.9, 0.0, 269, 0.37, 8.64, 0.29, 0.02, 1.47, 0.0, 2.22, 0.09, 0.54], "other_optical_frequencies_cm-1": [34, 40, 49, 66, 104, 107, 117, 120, 178, 184], "highest_polar_longitudinal_frequency_cm-1": 227}, "ground_state": {"method": "r²SCAN+rVV10", "program": "dft", "energy_above_hull_meV_per_atom": 18, "magnetic_order": "none"}, "notes_on_the_results": {"notes": ["The least direct gap is only 0.35 eV in r²SCAN+rVV10, whose gaps are usually too narrow, so the electronic permittivity and the figures that grow with it may be too large. In our tests r²SCAN's ε∞ was 7% above measurement in GaAs, but 29% in Cu₂O, whose band edge has d states.", "Of the 304 that the ions add to the mean permittivity, 269 comes from the vibration at 43 cm⁻¹ (kinetic energy 41% Te, 33% Sb and 25% Ge). The lowest vibration that adds 0.1 or more is at 14 cm⁻¹ (50% Sb and 40% Te), and adds 21.9. The polar vibrations' mean frequency, weighted by what each adds and taken over inverse squares, is 34 cm⁻¹.", "The lowest optical vibration's kinetic energy is 50% Sb and 40% Te, and the highest one's 82% S and 16% Sb.", "The lowest frequency is too near zero to tell whether the crystal would distort, since for such a vibration a real one under 20 cm⁻¹ can't be told from an imaginary one.", "Spin–orbit coupling closes the gap in r²SCAN+rVV10, so these values, which leave it out, may be far off.", "With so narrow a gap the electronic permittivity can be far off.", "The structure's symmetry forbids piezoelectricity."]}, "run_times": {"this_property": ["r²SCAN+rVV10 finite-difference Γ-point phonons with their ground state, 2 runs (12 atoms): 78 s (144 k-points) and 8.9 min (450 k-points) on 16 vCPUs.", "r²SCAN DFPT permittivity and Born charges with their ground state (12 atoms, 144 k-points, 441-point k-mesh for the density and further k-points of its own for the field's response): 97 s on 16 vCPUs (AMD EPYC).", "Together these used 3.2 vCPU-hours."]}}